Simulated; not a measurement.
{"formula": "Nb6FeIr", "space_group": "Pm-3", "property": "Bader charges", "method": {"name": "r²SCAN, with Bader's analysis of the density", "program": "our DFT code", "known_error": "In our tests on over 100 crystals, our DFT code's and VASP's mean charges of an element differed by 0.01 e in the median, and by about 0.3 e at most, in perchlorates, where our DFT code's match a calculation with all the electrons."}, "notes": ["A Bader charge is not an oxidation state: in a salt it's usually smaller, and in an alloy it also counts how the atoms share the space.", "Our own script averages the atoms' charges, and gives any maximum of the density on a bond between two like atoms of a non-metal or metalloid to those atoms.", "Electrons between the atoms, as in an electride, count as an atom's unless the density has a maximum there.", "The values leave out spin–orbit coupling.", "The remaining notes are on the crystal's structure and ground state.", "r²SCAN puts the magnetic metals Cr, Fe and Co too low in energy beside many of their compounds, so one that has been made can seem unstable, most of all where that element is among its competing phases.", "r²SCAN can give a metal moments that are too large, or that the real one lacks, and can choose the wrong order."], "structure": {"cell": {"a": 5.129}, "sites": [["Nb", "6f", 0.2492, 0, 0.5], ["Fe", "1a", 0, 0, 0], ["Ir", "1b", 0.5, 0.5, 0.5]], "relaxed_in": "r²SCAN", "starting_structure": "a calculated one, made by putting other elements into a structure from the Materials Project or the Crystallography Open Database and relaxing it with the learned potential PET-OMat"}, "values": {"mean_charges_e": {"Nb": 0.52, "Fe": -0.89, "Ir": -2.25}, "mean_basin_volumes_Å3": {"Nb": 15.8, "Fe": 16.6, "Ir": 23.6}}, "ground_state": {"method": "r²SCAN", "program": "our DFT code", "energy_above_hull_meV_per_atom": 11, "magnetic_order": "antiferromagnetic"}, "run_times": {"this_property": ["Our DFT code, r²SCAN single point with Bader charges (16 atoms, 7×7×7 k-mesh, spin-polarised): 22 s on 16 vCPUs (AMD EPYC)."]}}